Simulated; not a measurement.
{"formula": "FrLi3Cl4", "space_group": "Cmcm", "property": "spin–orbit splittings at the band edges", "method": {"name": "r²SCAN with spin–orbit coupling", "program": "dft", "known_error": "In our tests on 11 semiconductors with no atom heavier than tellurium, r²SCAN's split-off energies were typically 5% under the measured ones (in Carrier and Wei, arXiv:cond-mat/0403409), while its gaps are usually too narrow, and its spin splittings have had only one test against measurement (Sakano et al., arXiv:1205.3005)."}, "notes": ["The bands, and so the gap, were made self-consistent with spin–orbit coupling, with no atom moved.", "The crystal has an inversion, which with time reversal keeps every level twofold, so no band's spins are split.", "The remaining notes are on the crystal's structure and ground state.", "Nearly all the compounds of Fr from which the hull is built are copies of like elements' compounds, so a missing competing phase is likelier than usual.", "The gap of a halide in r²SCAN is typically 25 to 35% too narrow, by our tests."], "structure": {"cell": {"a": 4.686, "b": 30.836, "c": 5.169}, "sites": [["Fr", "4c", 0, 0.1526, 0.25], ["Li", "4c", 0, 0.0319, 0.25], ["Li", "4c", 0, 0.2739, 0.25], ["Li", "4c", 0, 0.4297, 0.25], ["Cl", "4c", 0, 0.3507, 0.25], ["Cl", "4c", 0, 0.5588, 0.25], ["Cl", "4c", 0, 0.7469, 0.25], ["Cl", "4c", 0, 0.955, 0.25]], "relaxed_in": "r²SCAN", "starting_structure": "a guess, made by putting other elements into another crystal's structure, with its cell estimated from like compounds, by learned potentials and a fit to DFT's volumes"}, "values": {"r²SCAN_gap_without_the_coupling_eV": 6.0, "r²SCAN_gap_with_the_coupling_eV": 5.95, "valence_top_at": "Γ", "conduction_bottom_at": "Γ", "valence_spin_splitting_meV": 0, "valence_spin_splitting_coefficient_α_eV_Å": 0, "conduction_spin_splitting_meV": 0, "conduction_spin_splitting_coefficient_α_eV_Å": 0}, "ground_state": {"method": "r²SCAN", "program": "dft", "energy_above_hull_meV_per_atom": 25, "magnetic_order": "none"}, "notes_on_the_results": {"notes": ["Without the coupling, neither edge is a threefold level that lies clear of the other bands, so no split-off energy is given."]}, "run_times": {"this_property": ["r²SCAN+SOC single point with band energies (16 atoms, 30 k-points, with a search for the band edges over many further k-points): 2.6 min on 16 vCPUs (AMD EPYC)."]}}